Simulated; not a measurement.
{"formula": "NaLiHSiB3O8", "space_group": "P2_1/c", "property": "relaxed structure and ground state", "method": {"name": "r²SCANh", "program": "dft", "in_general": "The crystal is relaxed with density functional theory in a plane-wave PAW code, using r²SCANh, a hybrid of r²SCAN with a tenth of exact exchange, with spin. DFT starts from a learned potential's guess (PET-MAD or PET-OMat) where that lies near the starting structure, and from the starting structure too where the guess goes far. A few collinear magnetic orders are tried wherever a moment survives, and the relaxation keeps the starting symmetry unless such an order lowers it. All this is at 0 K, for perfectly ordered crystals, without zero-point energy, spin–orbit coupling, a Hubbard U or long-range dispersion forces. Here r²SCAN relaxes each crystal first and searches its magnetic orders. r²SCANh then relaxes it again on a coarser k-mesh, and its energy is corrected to the usual mesh by the change that r²SCAN shows between the two. That leaves an error of about 2 meV per atom in an insulator, and up to 20 in a metal. Where both functionals give a crystal no moments and a gap of over 0.15 eV, and r²SCAN shows that the coarser mesh displaces its structure, that is corrected in the same way."}, "structure": {"cell": {"a": 6.731, "b": 13.775, "c": 7.657, "beta": 124.17}, "sites": [["Na", "4e", 0.0276, 0.008, 0.2455], ["Li", "4e", 0.4591, 0.1998, 0.1293], ["H", "4e", 0.3117, 0.6148, 0.0536], ["Si", "4e", 0.0423, 0.7477, 0.7055], ["B", "4e", 0.2336, 0.1514, 0.687], ["B", "4e", 0.3175, 0.6502, 0.5808], ["B", "4e", 0.4645, 0.0055, 0.7163], ["O", "4e", 0.03, 0.1538, 0.7109], ["O", "4e", 0.1236, 0.6582, 0.3577], ["O", "4e", 0.1872, 0.2219, 0.5239], ["O", "4e", 0.2487, 0.0513, 0.6214], ["O", "4e", 0.2733, 0.7159, 0.7061], ["O", "4e", 0.3182, 0.5468, 0.6436], ["O", "4e", 0.4544, 0.1734, 0.8847], ["O", "4e", 0.4683, 0.5911, 0.1659]], "relaxed_in": "r²SCANh", "starting_structure": "a measured one from the Crystallography Open Database", "before_relaxation": {"space_group": "P2_1/c", "cell": {"a": 6.762, "b": 13.802, "c": 7.688, "beta": 124.09}, "sites": [["Na", "4e", 0.0267, 0.0094, 0.2456], ["Li", "4e", 0.462, 0.1995, 0.1383], ["H", "4e", 0.301, 0.6007, 0.064], ["Si", "4e", 0.0378, 0.7461, 0.7048], ["B", "4e", 0.2096, 0.1602, 0.6623], ["B", "4e", 0.308, 0.6507, 0.584], ["B", "4e", 0.471, 0.0022, 0.714], ["O", "4e", 0.0267, 0.1517, 0.7127], ["O", "4e", 0.115, 0.6584, 0.3491], ["O", "4e", 0.1843, 0.2241, 0.5105], ["O", "4e", 0.2543, 0.0506, 0.6239], ["O", "4e", 0.2673, 0.7182, 0.7102], ["O", "4e", 0.3154, 0.544, 0.648], ["O", "4e", 0.4511, 0.1725, 0.8802], ["O", "4e", 0.4701, 0.5949, 0.1638]]}}, "values": {"volume_Å3_per_atom": 9.79, "density_g_per_cm3": 2.48, "formation_energy_eV_per_atom": -2.536, "band_gap_eV": 6.95, "least_direct_gap_eV": 6.95, "magnetic_order": "none"}, "measured": ["Measured at 298 K: a = 6.762 Å, b = 13.802 Å, c = 7.688 Å and β = 124.09° (Whitfield et al., Acta Crystallographica B, 2007; COD 2102838). The relaxed volume is 1.1% smaller. In the measured cell, the relaxed fractional coordinates put every atom within 0.24 Å of its measured place."], "notes_on_the_results": {"notes": ["Relaxed NaLiHSiB₃O₈: space group P2_1/c, 60 atoms in the primitive cell, 9.79 Å³ per atom, 2.48 g/cm³", "Neighbours: Na has 6 O at 2.24 to 2.70 Å [2 more O at 3.21 to 3.27 Å]. Li has 4 O at 1.87 to 2.02 Å [LiO₄ tetrahedron, angles 102 to 121°; 1 more O at 2.63 Å]. H has 1 O at 0.97 Å, and faces 1 O at 2.11 Å (O–H···O 174°). Si has 4 O (2 at 1.61, 1 at 1.62 and 1 at 1.63 Å) [SiO₄ tetrahedron, angles 106 to 114°]. B1 and B2 have 4 O at 1.44 to 1.50 Å. B3 has 3 O (2 at 1.36 and 1 at 1.39 Å). O1 and O2 have 1 B at 1.46 to 1.48 Å, 1 Si at 1.62 to 1.63 Å (B–O–Si 124 to 128°) and 1 Na at 2.24 to 2.32 Å. O3 and O5 have 1 B at 1.47 Å, 1 Si at 1.61 Å (B–O–Si 136°) and 1 Li at 1.87 to 1.91 Å. O4 and O6 have 2 B at 1.36 to 1.50 Å (117 to 120° apart) and 2 Na at 2.46 to 2.70 Å. O7 has 2 B at 1.44 Å (121° apart) and 1 Li at 1.89 Å. O8 has 1 H at 0.97 Å, 1 B at 1.39 Å and 1 Li at 2.02 Å. The shortest Li–Si distance is 2.94 Å, Na–B 2.99 Å, Na–Si 3.45 Å, Na–Na 3.57 Å and Si–Si 3.83 Å.", "DFT ends in this structure both from the starting structure and from a learned potential's guess. Those two relaxations were in r²SCAN, from whose result r²SCANh went on.", "Formation energy: −2.536 eV per atom, from bcc Na (space group Im-3m), bcc Li (space group Im-3m), H₂ molecules, Si (space group Fd-3m), α-rhombohedral B (space group R-3m) and O₂ molecules.", "Magnetism: no moments.", "r²SCAN had relaxed the crystal to 9.85 Å³ per atom.", "Band gap (r²SCANh): 6.95 eV, direct, at Γ. On this structure r²SCAN's gap is 6.04 eV, and direct."]}, "run_times": {"this_calculation": ["The learned potential PET-MAD, first guess at the structure, which DFT may not use (60 atoms): 22 s on 4 vCPUs (AMD EPYC).", "r²SCAN single point, 4 runs (60 atoms): from 12 s (18 k-points, spin-polarised) to 30 s (90 k-points) on 16 vCPUs, summing to 90 s.", "r²SCAN single point (60 atoms, 6 k-points): 10 s on 4 vCPUs (AMD EPYC).", "r²SCAN relaxation, 2 runs (60 atoms): 11 s (18 k-points, 5 steps) and 12 s (12 k-points, 7 steps) on 16 vCPUs (AMD EPYC).", "r²SCANh relaxation (60 atoms, 6 k-points, 5 steps): 67 s on 16 vCPUs (AMD EPYC).", "r²SCAN single point with band energies, 2 runs (60 atoms, 18 k-points): 9 s (bands at 7 k-points) and 23 s (bands at 72 k-points) on 16 vCPUs (AMD EPYC).", "r²SCANh single point with band energies (60 atoms, 12 k-points, bands at 1 k-point): 79 s on 16 vCPUs (AMD EPYC).", "Together these used 80 vCPU-minutes."]}}